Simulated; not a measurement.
{"formula": "ErPt2", "space_group": "Fd-3m", "property": "optical response and colour of a metal", "method": {"name": "r²SCAN", "program": "our DFT code", "known_error": "In our tests on 21 metals, its reflectance near 633 nm missed the measured one by 4 percentage points in the median, but by 19 to 28 in copper, TiN and AuAl₂, and in an earlier test by 38 in VN."}, "notes": ["The spectrum is that of independent particles, without local fields or spin–orbit coupling. The free electrons' damping isn't calculated, but taken as 0.1 eV. The transitions between bands are smeared by 0.1 eV, and their lifetimes, which would smooth peaks and dips, are left out.", "A reflectance is a flat surface's at normal incidence, and the colour is that of its mirror reflection in daylight. They and ε are means over polarisations. The film is free-standing and has that mean ε, and the sunlight is AM1.5G. The sphere is far smaller than the wavelength, and a value for a range is a mean over photon energy.", "The 4f electrons of Er are held in the core, so every transition from or to them is missing.", "The lowest plasmon is taken as the first energy at which ε₁ rises through zero with an ε₂ under 2, or under 5 if that zero is sharp. The strongest peak of energy loss can lie far higher. Over 8 eV ε₁ often grazes zero, so the plasmon can be many eV wide, and another zero could have counted. Its energy hasn't been tested against measurement.", "The remaining notes are on the crystal's structure and ground state.", "Er is calculated as trivalent, with its 4f electrons held in the core, so their moment and levels are left out. Its PAW file is pslibrary's, regenerated with an added f projector that was set by agreement with VASP.", "The ground state's values with spin–orbit coupling are our DFT code's without it, plus the changes that VASP finds in r²SCAN, since our DFT code can't add it with our PAW files that hold 4f electrons in the core."], "structure": {"origin_choice": 2, "cell": {"a": 7.6}, "sites": [["Er", "8a", 0.125, 0.125, 0.125], ["Pt", "16d", 0.5, 0.5, 0.5]], "relaxed_in": "r²SCAN", "starting_structure": "a measured one from the Crystallography Open Database"}, "values": {"unscreened_plasma_energy_of_free_electrons_eV": 3.93, "lowest_plasmon_eV": 12.35, "interband_onset_eV": null, "reflectance_percent": {"450 nm": 65, "550 nm": 62, "633 nm": 49, "650 nm": 47}, "permittivity_at_633_nm": {"ε1": 17, "ε2": 20}, "interband_ε2": {"0.5 eV": 45, "0.75 eV": 64, "1 eV": 33, "1.25 eV": 23, "1.5 eV": 17, "2 eV": 22, "3 eV": 14, "5 eV": 6.1}, "colour_CIELAB": {"L*": 82, "a*": -6, "b*": -5, "C*": 8}, "sunlight_absorbed_by_an_opaque_piece_percent": 41, "daylight_through_a_10_nm_film_percent": 12, "absorption_of_a_small_sphere_in_water_um2_per_um3": {"400 to 700 nm": 9.7, "700 to 1350 nm": 5.7}, "mean_interband_ε2_from_800_to_2500_nm": 37}, "ground_state": {"method": "r²SCAN", "program": "our DFT code", "energy_above_hull_meV_per_atom": 58, "magnetic_order_without_4f_moments": "none"}, "notes_on_the_results": {"notes": ["The mean ε₁ first rises through zero at 0.52 eV, but with an ε₂ of 57 that is too damped to count as a plasmon. The lowest zero that is sharp, or has little loss, is the plasmon at 12.35 eV.", "Up to 8 eV, the mean ε₂ of the transitions between bands has local peaks of 71 at 0.7 eV, 39 at 2.3 eV and 7.6 at 7.4 eV. It is already over 1 at 0.3 eV, the lowest energy that is looked at, so no onset is given. A clear window, in which it stays under 1 just above the plasmon, is looked for only where the plasmon lies under 5 eV.", "Between 0.5 and 5 eV, a small sphere of it in water absorbs with its most prominent peak at 1.48 eV, where its cross-section for each volume is 8.1 μm² per μm³ and ε is 2.7 + 17i. By 5 eV that cross-section has risen further, to 74. The sphere's plasmon needs ε₁ near −3.5 and a small ε₂."]}, "run_times": {"this_property": ["Our DFT code, r²SCAN single point with independent-particle optics (6 atoms, 8×8×8 k-mesh, 63 empty bands): 3.1 min on 4 vCPUs (AMD EPYC)."]}}